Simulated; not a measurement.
{"formula": "Hf2Al", "space_group": "I4/mcm", "property": "phonon spectrum", "method": {"name": "harmonic phonons by finite displacements in r²SCAN", "program": "The DFT code for the forces and phonopy 4.13 for the interpolation, with our own scripts for the force constants and sums", "known_error": "In our tests on crystals that r²SCAN makes metals without moments, the entropy at 298 K was typically 2% from the measured one and at worst 13% too low (13 crystals), the highest optical frequency at Γ, without any longitudinal shift, typically 4% and at worst 14% (14), and the zone's boundary wasn't tested."}, "notes": ["The force constants are from frozen waves at 8 distinct wavevectors, on a superlattice that is at least 13 Å across.", "The electrons are smeared by 0.15 eV, which weakens any anomaly that comes from the Fermi surface.", "The sums over the modes are given whether or not the crystal survives to each temperature, and leave out anharmonicity, thermal expansion and the electrons' part.", "The k-points can move a metal's low modes far: in our tests a denser mesh raised one by half in one metal, and made a large imaginary one real in another.", "An instability that the Fermi surface causes between the calculated wavevectors could be missed, as could a weak one to a uniform strain.", "The Debye temperature is that of a Debye spectrum with the same mean frequency, and can lie far from the usual one, which rests on the sound waves.", "The dispersion's lines are in the reciprocal axes of the conventional cell, and run from Γ up to the wave that doubles the primitive cell. A point with * is interpolated, which is least sure for the lowest branches, and can make a real mode imaginary.", "Wavevectors q are in the reciprocal axes of the conventional cell. After ≡ comes the shortest equivalent one.", "The values leave out spin–orbit coupling."], "structure": {"cell": {"a": 6.815, "c": 5.232}, "sites": [["Hf", "8h", 0.1513, 0.6513, 0], ["Al", "4a", 0, 0, 0.25]], "relaxed_in": "r²SCAN", "starting_structure": "a calculated one from the Materials Project"}, "values": {"has_imaginary_modes": false, "highest_frequency_cm-1": 419, "optical_frequencies_at_gamma_cm-1": [81, 81, 93, 93, 101, 103, 124, 129, 152, 240, 291, 291, 309, 309, 418], "frequencies_at_zone_boundary_cm-1": {"q = (1/2, 1/2, 0)": [56, 59, 77, 86, 96, 98, 103, 113, 114, 121, 130, 130, 239, 285, 290, 291, 311, 419], "q = (1/2, 0, 1/2)": [57, 57, 83, 83, 96, 96, 110, 110, 113, 113, 133, 133, 295, 295, 296, 296, 332, 332], "q = (0, 0, 1) ≡ (1, 0, 0)": [80, 80, 93, 103, 103, 109, 118, 127, 130, 130, 131, 138, 234, 284, 284, 300, 300, 418]}, "dispersion_cm-1": {"(ζ, 0, 0)": {"ζ = 0": [0, 0, 0, 81, 81, 93, 93, 101, 103, 124, 129, 152, 240, 291, 291, 309, 309, 418], "ζ = 1/4*": [26, 35, 46, 84, 86, 93, 95, 102, 106, 126, 128, 147, 240, 289, 290, 307, 308, 417], "ζ = 1/2*": [49, 68, 85, 94, 99, 99, 100, 104, 113, 119, 129, 142, 239, 287, 288, 302, 304, 416], "ζ = 3/4*": [70, 88, 90, 97, 103, 107, 117, 118, 122, 123, 129, 140, 236, 284, 285, 300, 301, 418], "ζ = 1": [80, 80, 93, 103, 103, 109, 118, 127, 130, 130, 131, 138, 234, 284, 284, 300, 300, 418]}, "(ζ, ζ, 0)": {"ζ = 0": [0, 0, 0, 81, 81, 93, 93, 101, 103, 124, 129, 152, 240, 291, 291, 309, 309, 418], "ζ = 1/8*": [15, 25, 34, 79, 87, 93, 94, 101, 104, 125, 129, 149, 240, 290, 291, 307, 309, 417], "ζ = 1/4*": [32, 47, 63, 73, 92, 98, 101, 104, 107, 127, 128, 141, 240, 288, 290, 301, 310, 417], "ζ = 3/8*": [47, 65, 66, 84, 90, 100, 102, 110, 119, 125, 125, 132, 239, 286, 290, 294, 311, 418], "ζ = 1/2": [56, 59, 77, 86, 96, 98, 103, 113, 114, 121, 130, 130, 239, 285, 290, 291, 311, 419]}, "(0, 0, ζ)": {"ζ = 0": [0, 0, 0, 81, 81, 93, 93, 101, 103, 124, 129, 152, 240, 291, 291, 309, 309, 418], "ζ = 1/4*": [44, 44, 61, 81, 81, 91, 91, 98, 108, 127, 129, 149, 267, 293, 293, 306, 306, 387], "ζ = 1/2*": [72, 72, 83, 88, 88, 94, 94, 103, 110, 127, 129, 140, 294, 294, 300, 300, 331, 334], "ζ = 3/4*": [79, 79, 93, 96, 96, 101, 119, 119, 120, 127, 130, 133, 266, 285, 285, 301, 301, 387], "ζ = 1": [80, 80, 93, 103, 103, 109, 118, 127, 130, 130, 131, 138, 234, 284, 284, 300, 300, 418]}}, "density_of_states": {"bin_width_cm-1": 25, "percent_of_modes": [0, 2, 8, 23, 20, 13, 0, 0, 0, 2, 1, 17, 7, 2, 1, 2, 2]}, "mean_frequency_cm-1": 168, "mean_frequency_by_element_cm-1": {"Hf": 103, "Al": 298}, "debye_temperature_of_the_mean_frequency_K": 323, "widest_gap_cm-1": 82, "branch_groups": [{"branches": 12, "range_cm-1": [0, 152], "kinetic_energy_percent": {"Hf": 98}}, {"branches": 6, "range_cm-1": [234, 419], "kinetic_energy_percent": {"Al": 96}}], "zero_point_energy_meV_per_atom": 31.3, "vibrational_free_energy_meV_per_atom": {"50 K": 31, "100 K": 26, "200 K": 5, "298 K": -27, "600 K": -167, "1000 K": -412}, "vibrational_entropy_J_per_K_mol_atoms": {"50 K": 4.6, "100 K": 13.3, "200 K": 26.5, "298 K": 35.5, "600 K": 52.3, "1000 K": 64.9}, "isochoric_heat_capacity_J_per_K_mol_atoms": {"50 K": 9.0, "100 K": 16.1, "200 K": 21.5, "298 K": 23.2, "600 K": 24.5, "1000 K": 24.8}, "isochoric_specific_heat_at_298_K_J_per_g_K": 0.182, "mean_on_site_force_constant_N_per_m": {"Hf": 127, "Al": 147}, "rms_displacement_along_one_axis_at_298_K_Å": {"Hf": 0.075, "Al": 0.075}, "rms_displacement_along_one_axis_at_0_K_Å": {"Hf": 0.032, "Al": 0.048}, "rms_displacement_by_axis_at_298_K_Å": {"Hf": {"c": 0.078, "perpendicular to c": 0.073}, "Al": {"c": 0.068, "perpendicular to c": 0.078}}}, "ground_state": {"method": "r²SCAN", "program": "dft", "energy_above_hull_meV_per_atom": 37, "magnetic_order": "none"}, "notes_on_the_results": {"notes": ["The zone's boundary is listed only where a wave doubles the cell. The softest mode there has 90% of its kinetic energy on Hf and 10% on Al, and moves the atoms mostly perpendicular to c. Hf moves furthest."]}, "run_times": {"this_property": ["r²SCAN single point (6 atoms, 768 k-points): 16 s on 4 vCPUs (AMD EPYC).", "r²SCAN single point, 28 runs: from 26 s (6 atoms, 768 k-points) to 4.6 min (36 atoms, 128 k-points) on 16 vCPUs, summing to 50 min.", "phonopy, phonon spectrum and thermal properties from given force constants (6 atoms): 2 s on 4 vCPUs (Intel Xeon).", "phonopy, phonon density of states from given force constants (6 atoms): 1 s on 4 vCPUs (Intel Xeon).", "phonopy, phonon dispersion from given force constants (6 atoms): 1 s on 4 vCPUs (Intel Xeon).", "Together these used 13 vCPU-hours."]}}